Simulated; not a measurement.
{"fragment": "CH3C(N)NCHO", "formula": "C3H4N2O", "face": "Cu(111)", "about": "Part of a network of reactions for the thermal atomic layer deposition of Cu on itself. The slab was cut from the crystal at rev-vdW-DF2's lattice (a = 3.608 Å), and is 6.2 Å thick, with its lowest 50% of atoms held. In rev-vdW-DF2's tests of this slab with Cl, CO and an adatom, a finer k-mesh than the energies' moved an energy of adsorption by up to 0.02 eV (1.4%), a wider cell (where the site was the same) by 0.03 eV (2.2%), and more held layers by 0.04 eV (3.0%), where the percentages are of those energies' mean size.", "method": "Plane-wave PAW DFT. rev-vdW-DF2 made the structures and vibrations, from starts that learned potentials proposed, and r²SCAN+rVV10, optB88-vdW and RPBE are single points on those structures. optB88-vdW is close kin to rev-vdW-DF2, so their agreement shows little, and RPBE has no dispersion, so it binds large fragments too weakly. A star marks what is adsorbed. Each fragment is alone in its cell on a clean face, where a film that grows is crowded and rough. Energies are electronic, with no zero-point energy unless they say so. The slab is Cu64, with its lowest 32 atoms held, in a cell of 0.90 nm² by 22.5 Å, with a dipole correction. Its k-mesh is 2×2 shifted for structures and 4×4 shifted for energies, which are extrapolated from a Gaussian smearing of 0.2 eV. Each energy had a search for lower electronic states. rev-vdW-DF2's also tested for a magnet, and the other methods have spin only where it found one. Free molecules and solids were relaxed in rev-vdW-DF2 too, in cells and meshes of their own, and each method has one cutoff for them and the slab. Atoms count as bonded within 1.22 times the sum of their covalent radii plus 0.1 Å, and hollows of different stacking aren't told apart. Wavenumbers are with the slab held still, so by the reduced mass the stretch of a bond to one of its atoms is too low, by up to about half where that atom is much the lighter.", "search": "The learned potential PET-MAD relaxed 112 starts, which were made by docking it at random sites. It then tried 96 changes to the lowest. Another learned potential relaxed 144 more starts. DFT relaxed 4 of the proposed structures.", "known_errors": ["Against 9 binding energies of H, O and small molecules on Ru, Rh and Ir, derived from measurements, the mean absolute error was 0.33 eV (29% of the mean size) in rev-vdW-DF2, 0.49 (43%) in r²SCAN+rVV10, 0.33 (29%) in optB88-vdW and 0.29 (25%) in RPBE. In rev-vdW-DF2, all of them were too strong. RPBE's error is mostly that of NH₃ and two alkanes, which it binds too weakly or not at all. In rev-vdW-DF2, 7 differences between them of over 0.2 eV (0.61 on average) were 25% off, and 100% had the right sign. So rev-vdW-DF2 missed our pass mark (0.2 eV and 25%, with differences under 50% off and 85% right in sign). Trends between faces are barely tested. No measured case had a halogen, a precursor or a large ligand, or was on Mo or a compound.", "A random 75 early fragments were searched again, about three times as hard and from another seed. In rev-vdW-DF2 that found a state over 0.1 eV lower (3% of a mean formation energy) in 6 of them, by at most 0.8 eV. The larger ones among them had had about 50 to 65 starts on PET-MAD, where later ones have 112."], "formation_energy_eV": {"reaction": "3 CH4(g) + 2 NH3(g) + H2O(g) → CH3C(N)NCHO* + 8 H2(g)", "rev-vdW-DF2": 4.5, "r²SCAN+rVV10": 4.75, "optB88-vdW": 4.3, "RPBE": 6.37, "range": "2.07 eV, 42% of their mean size (0.45 eV without RPBE)", "signs": "agree"}, "in_rev-vdW-DF2": {"bonded": "N to 3 Cu; N to 1 Cu; O to 1 Cu", "bonds_to_the_slab_Å": {"N6–Cu(s)": [1.95, 2.02, 2.06], "N7–Cu(s)": [2.0], "O10–Cu(s)": [2.12]}, "own_bonds_Å": {"C1–C5": 1.5, "C5–N6": 1.31, "C5–N7": 1.4, "N7–C8": 1.34, "C8–O10": 1.26}, "bader_charge_e": -1.04, "bader_charges_e": {"C1": 0.02, "C5": 0.96, "N6": -1.21, "N7": -1.16, "C8": 1.32, "O10": -1.12}, "work_function_eV": {"clean": 5.02, "with_it": 4.14}, "d_band_centre_of_the_bonded_atoms_when_clean_eV": -2.44, "largest_move_of_a_slab_atom_Å": 0.25, "wavenumbers_cm-1": "45 79 120 154 187 205 250 280 286 305 489 527 573 644 902 931 998 1002 1201 1280 1341 1349 1393 1430 1437 1511 2927 2943 2996 3059", "poses_and_their_eV_above_it_on_the_structures_mesh": [["N to 3 Cu; N to 1 Cu; O to 1 Cu", 0.0], ["N to 3 Cu; N to 1 Cu; O to 1 Cu", 0.04], ["N to 3 Cu; O to 2 Cu", 0.31], ["N to 3 Cu; O to 2 Cu", 0.32]], "structure_Å": "C1 0.00 0.00 3.53; H2 -0.04 -1.09 3.57; H3 1.04 0.33 3.65; H4 -0.58 0.41 4.37; C5 -0.57 0.47 2.22; N6 -1.02 -0.39 1.33; N7 -0.57 1.83 1.89; C8 -0.09 2.81 2.67; H9 0.10 2.60 3.74; O10 0.14 3.97 2.24; Cu(s) -0.98 -2.09 0.25; Cu(s) -2.34 0.14 -0.01; Cu(s) 0.39 0.10 -0.09; Cu(s) -1.01 2.32 0.01; Cu(s) 0.28 4.50 0.20"}, "run_times": ["a search for a fragment's poses with the learned potential PET-MAD (74 atoms): 663 s on 16 vCPUs (Intel Xeon).", "relaxations with a learned potential, and not DFT (74 atoms): 30 s on one shared H100.", "rev-vdW-DF2 relaxation of a slab, 5 runs (64 to 74 atoms): 33 to 254 s each on 16 vCPUs (AMD EPYC, Intel Xeon).", "rev-vdW-DF2 single point on a slab, with a search for lower electronic states, 3 runs (64 to 74 atoms): 61 to 339 s each on 16 vCPUs (AMD EPYC, Intel Xeon).", "r²SCAN+rVV10 single point on a slab, with a search for lower electronic states, 2 runs (64 to 74 atoms): 156 to 202 s each on 16 vCPUs (AMD EPYC).", "optB88-vdW single point on a slab, with a search for lower electronic states, 2 runs (64 to 74 atoms): 51 to 96 s each on 16 vCPUs (AMD EPYC).", "RPBE single point on a slab, with a search for lower electronic states, 2 runs (64 to 74 atoms): 42 to 82 s each on 16 vCPUs (AMD EPYC).", "rev-vdW-DF2 force constants of an adsorbate by finite differences in the DFT code, 2 runs (74 atoms): 329 to 775 s each on 16 vCPUs (AMD EPYC, Intel Xeon)."]}